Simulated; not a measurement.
{"formula": "SnSe", "space_group": "Pnma", "property": "band gap", "method": {"name": "HSE06, without phonons or spin–orbit coupling, but for the values that name the coupling", "program": "dft", "known_error": "In our tests on 150 semiconductors to which it gave 1 to 4 eV, HSE06 missed the measured gap by 0.3 eV on average, and was up to about 1 eV too narrow in ionic ones."}, "notes": ["HSE06's band edges were sought on its k-mesh, at points where the ground state's bands lie at or near their edges, and where its own levels pointed to a narrower gap. So a place that symmetry doesn't fix is usually taken from those bands, and is only rough.", "The change that spin–orbit coupling makes to the gap is from HSE06 made self-consistent with it.", "Coordinates of k are in the reciprocal axes of the conventional cell."], "structure": {"cell": {"a": 11.528, "b": 4.121, "c": 4.576}, "sites": [["Sn", "4c", 0.1179, 0.25, 0.1161], ["Se", "4c", 0.3536, 0.25, 0.0145]], "relaxed_in": "r²SCAN+rVV10", "starting_structure": "a calculated one from the Materials Project"}, "values": {"band_gap_eV": 1.04, "gap_type": "indirect", "valence_top_at": "near k = (0, 0, 0.33)", "conduction_bottom_at": "near k = (0, 0.33, 0)", "least_direct_gap_eV": 1.3, "least_direct_gap_at": "near k = (0, 0.32, 0)", "band_gap_with_spin_orbit_eV": 1.01, "least_direct_gap_with_spin_orbit_eV": 1.27}, "measured": ["Measured: band gap 0.9 eV (Pnma, indirect).", "Measured: band gap 0.91 eV (300 K, optical absorption edge).", "Measured: band gap 0.86 eV (Pnma, 300 K, indirect).", "Measured: smallest direct gap 1.05 eV (orthorhombic layered Pmcn, 300 K, polarised white-light reflection/transmission).", "Measured: smallest direct gap 1.07 eV (orthorhombic (GeS-type, Pnma), single crystal, 20 K, photoreflectance)."], "ground_state": {"method": "r²SCAN+rVV10", "program": "dft", "energy_above_hull_meV_per_atom": 0, "band_gap_eV": 0.87, "band_gap_with_spin_orbit_eV": 0.84, "magnetic_order": "none"}, "run_times": {"this_property": ["HSE06 single point with band energies, 2 runs (8 atoms): 31 s (18 k-points, bands at 1 k-point) and 3.9 min (72 k-points, bands at 5 k-points) on 16 vCPUs.", "HSE06+SOC single point with band energies (8 atoms, 18 k-points, bands at 1 k-point): 3.3 min on 16 vCPUs (Intel Xeon).", "Together these used 2.1 vCPU-hours."]}}